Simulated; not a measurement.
{"property": "migration barrier of a dopant or an impurity", "host": "Si3N4", "host_structure": "β-phase", "guest": "Mg", "defect": "interstitial Mg", "charge": 2, "unpaired_electrons": 0, "choice_of_charge": "Only this charge was tried. It needn't be the stable one at a given Fermi level.", "definition": "The highest point of the lowest path that was found on which the guest can travel without end in at least one direction, counted from the defect's lowest form (a form is a relaxed local minimum), at a fixed charge and spin. As for diffusion in equilibrium, the path needn't pass through that form, though a guest that starts there has to get out of it first. The guest may take a host atom's site while that atom stays beside it (within 3.3 Å for the lowest form, unless the path has a lower one, and about 4.3 Å on the way, or 0.3 Å more in the larger cell). It leaves out the energy to form the defect, and any trapping at others.", "method": "Plane-wave PAW DFT in our DFT code, on the host's r²SCAN lattice, with the supercell fixed and all atoms free. Forms were relaxed from many starts and joined by climbing-image elastic bands, in r²SCAN at 420 eV, in 126 sites with one mean-value k-point. The search then went on from its low forms and hops in 280 sites with the Γ point. In all it took 63 relaxations and 42 bands in r²SCAN. r²SCAN's barrier is from single points on the deciding structures, at 520 eV with one mean-value k-point. HSE06's adds to each of those the change from r²SCAN to HSE06 in the 126-site cell, where both relaxed the forms and the bands. HSE06 had no search of its own. The barrier has no spin polarisation. Single points at 420 eV, with the searches' k-points, then tested the lowest form and the highest saddle against r²SCAN's triplet and, if that lay under 2.5 eV above, against a start with opposite spins. Warnings about magnetism can come from those. A charged cell has a uniform background, and no correction, which would nearly cancel in a barrier. There is no zero-point, thermal, spin–orbit or added dispersion term.", "known_errors": "Against measured barriers of interstitials, r²SCAN missed 13 in covalent semiconductors, mostly silicon, by 0.11 eV on average (at worst 0.75 too low); 5 of H, Li and He in TiO₂, SnO₂ and In₂O₃ by 0.42 eV on average (at worst 1.15 too low); and 10 loosely measured ones, most in nitrides, by 0.43 eV on average (at worst 1.15 too low). HSE06 did about as well. None was of a halogen or in HfO₂, ZrO₂ or Al₂O₃, and a measured barrier can include trapping or be along a harder direction. The search can miss a lower form or path. A second one, with other random starts and twice the effort, moved 3 of 97 barriers by over 0.1 eV. VASP, on the same structures, came within 0.02 eV of 18 r²SCAN barriers of closed-shell defects in hosts with a gap, on average, and 0.11 at worst.", "migration_barrier_eV": {"r2SCAN": 0.1, "HSE06": 0.1}, "r2SCAN_barrier_is_for_travel": "along [0 0 1]", "directions": {"about": "These are r²SCAN's as relaxed, and those by extent count from form A. Directions and planes are in the conventional cell, and stand for their equivalents, which together may span more dimensions than one path does. All but the lowest had a lighter search, and so are upper bounds.", "r2SCAN_barriers_by_extent_of_travel_eV": {"along [0 0 1]": 0.1}}, "path": {"about": "Structures and energies here are r²SCAN's as relaxed, before the final single points, and energies count from form A. A letter stands for all of a form's copies by symmetry, and a hop may be taken either way. Up to five of the lowest forms are listed, with those on the path. Other atoms than those named may lie well off their sites.", "forms": {"A": {"r2SCAN_energy_eV": 0.0, "is": "Mg between the sites. Nearest to the guest are 6 N at 2.38 Å and at least 6 Si at 2.84 to 2.85 Å."}, "B": {"r2SCAN_energy_eV": 4.15, "is": "Mg between the sites. Nearest to the guest are 5 N at 1.90 to 2.07 Å and 3 Si at 2.31 to 2.38 Å."}, "C": {"r2SCAN_energy_eV": 6.42, "is": "Mg between the sites, with a displaced Si atom 2.4 Å from it. Nearest to the guest are 4 N at 1.84 to 2.05 Å."}}, "hops": [{"hop": 1, "between": ["A", "A"], "largest_moves": "Mg by 1.4 Å", "r2SCAN_energies_along_it_eV": [0.0, 0.05, 0.1, 0.05, 0.0], "is_the_highest": true}], "a_sequence_of_hops_that_repeats": [1], "at_the_highest_saddle": "Nearest to the guest are 3 N at 2.27 Å, 6 N at 2.75 Å and at least 3 Si at 2.77 Å."}, "r2SCAN_as_relaxed_by_sites_in_the_supercell_eV": {"126": 0.1, "280": 0.1, "126, for the larger cell's form and saddle": 0.1}, "structures": {"about": "The cells are the host's r²SCAN ones. The atoms are those within 4.5 Å of the guest, in Å from it, as r²SCAN relaxed them. The saddle needn't lie beside the lowest form.", "space_group": "P6_3/m (176)", "conventional_cell_ang": [[7.605, 0.0, 0.0], [-3.803, 6.587, 0.0], [0.0, 0.0, 2.906]], "supercell_ang": [[0.0, 0.0, 14.528], [15.211, 0.0, 0.0], [-7.606, 13.173, 0.0]], "lowest_form": ["Mg 0.00 0.00 0.00", "N -0.96 2.06 0.71", "N 2.26 -0.20 0.71", "N -1.30 -1.86 0.71", "N 0.96 -2.06 -0.72", "N 1.30 1.86 -0.72", "N -2.26 0.20 -0.72", "Si 2.25 1.57 0.74", "Si 0.23 -2.74 0.74", "Si -2.48 1.17 0.74", "Si 2.48 -1.17 -0.75", "Si -0.23 2.73 -0.75", "Si -2.25 -1.57 -0.75", "N 1.01 -2.18 2.18", "N 1.38 1.97 2.18", "N -2.39 0.21 2.18", "N -1.01 2.18 -2.19", "N 2.39 -0.21 -2.19", "N -1.38 -1.97 -2.19", "Si 2.42 -1.16 2.19", "Si -0.20 2.68 2.19", "Si -2.22 -1.51 2.19", "Si 0.20 -2.68 -2.20", "Si 2.22 1.51 -2.20", "Si -2.42 1.16 -2.20", "N 2.38 -0.20 3.63", "N -1.01 2.17 3.63", "N -1.37 -1.96 3.63", "N 1.37 1.96 -3.64", "N 1.01 -2.17 -3.64", "N -2.38 0.20 -3.64", "N 3.82 2.20 0.71", "N 0.00 -4.41 0.71", "N -3.82 2.21 0.71", "N 3.82 -2.21 -0.72", "N 0.00 4.41 -0.72", "N -3.82 -2.20 -0.72"], "highest_saddle": ["Mg 0.00 0.00 0.00", "N 1.29 1.86 0.00", "N -2.26 0.19 0.00", "N 0.96 -2.05 0.00", "N 2.33 -0.21 1.44", "N -0.99 2.12 1.44", "N -1.34 -1.91 1.44", "N 2.33 -0.21 -1.44", "N -0.99 2.12 -1.44", "N -1.34 -1.91 -1.44", "Si -0.24 2.76 0.00", "Si 2.51 -1.17 0.00", "Si -2.27 -1.58 0.00", "Si 2.23 1.54 1.48", "Si -2.45 1.16 1.48", "Si 2.23 1.54 -1.48", "Si -2.45 1.16 -1.48", "Si 0.22 -2.70 1.48", "Si 0.22 -2.70 -1.48", "N 1.38 1.97 2.91", "N -2.39 0.21 2.91", "N 1.01 -2.18 2.91", "N 1.38 1.97 -2.91", "N -2.39 0.21 -2.91", "N 1.01 -2.18 -2.91", "Si -0.21 2.67 2.92", "Si 2.42 -1.16 2.92", "Si -2.21 -1.51 2.92", "Si -0.21 2.67 -2.92", "Si 2.42 -1.16 -2.92", "Si -2.21 -1.51 -2.92", "N 3.83 -2.22 0.00", "N 0.00 4.43 0.00", "N -3.84 -2.21 0.00"]}, "warnings_in_any_run_including_those_set_aside": {"cutoff_below_recommended": "The cutoff of 420 eV is below the recommended 500 eV.", "neb_end_point": "The last end point is at least 0.510 eV higher than another geometry on the same side of the energy maximum, so the barrier from this end point is underestimated."}, "run_times": ["a first look at one charge, with several r²SCAN relaxations side by side, in our DFT code (127 atoms): 148 s on 16 vCPUs (AMD EPYC).", "a stretch of the search, which is many r²SCAN relaxations and elastic bands, in our DFT code, 4 runs (127 to 281 atoms): 274 to 3,302 s each on 16 vCPUs (AMD EPYC).", "r²SCAN single point, in our DFT code, 2 runs (127 atoms): 19 to 24 s each on 16 vCPUs (AMD EPYC).", "r²SCAN single point, at the higher cutoff and on the finer mesh, in our DFT code, 2 runs (281 atoms): 47 to 60 s each on 16 vCPUs (AMD EPYC).", "relaxations in r²SCAN and then in HSE06, in our DFT code (127 atoms): 74 s on 16 vCPUs (AMD EPYC).", "elastic bands in r²SCAN and then in HSE06, with their ends' relaxations, in our DFT code (127 atoms): 324 s on 16 vCPUs (AMD EPYC).", "HSE06 single point, in our DFT code (127 atoms): 76 s on 16 vCPUs (AMD EPYC).", "r²SCAN single points that test a closed shell against spin-polarised states, in our DFT code, 3 runs (127 to 281 atoms): 52 to 84 s each on 16 vCPUs (AMD EPYC)."]}